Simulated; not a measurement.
{"formula": "Mo2RhIr", "space_group": "Pmm2", "property": "orbital make-up of the electronic states", "method": {"name": "r²SCAN, with Löwdin's projections of the states", "program": "our DFT code", "known_error": "In our tests on 61 crystals, our DFT code and VASP agreed within 0.05 eV on a centre and 1 point on a share nine times in ten, but another choice of orbitals often changes a share by 10 to 60% of itself, and typically moves a centre by 0.1 eV, or by 0.3 for an early metal's d and 0.7 for a metal's p."}, "notes": ["Our DFT code projects the states on free atoms' orbitals, made orthogonal by Löwdin's method, and our own script averages over energy, so counts and shares are approximate.", "A shell's centre is the mean energy of the middle 80% of its filled states, over all its element's atoms, and its marks are the means around their 10% and 90% points. Its count includes its share of the bonds, so a formally empty shell has one too.", "Energies are from the Fermi level, and states are counted down to −12 eV, or −17 for Mo 4d. A shell may have gaps between its marks, so its centre is a mean and needn't be a level. Weight in a distant band can pull a mark far out, and the centre too.", "Densities of states are of both spins, and are converged to about 5%, except beside narrow peaks and in dips. Those at the Fermi level are averaged over about 0.1 eV, so beside a steep edge they take in its tail.", "The rest of the states lies in shells that aren't named, such as most elements' outer s, or in no orbital, as between the atoms. Most metals' empty p shells aren't projected on, so their neighbours' counts and shares take in part of that weight.", "These states are calculated without spin–orbit coupling, which would split Ir 5d."], "values": {"filled_shells": {"Mo 4d": {"electrons_per_atom": 5.2, "centre_eV": -2.67, "lower_mark_eV": -5.5, "upper_mark_eV": -0.5}, "Rh 4d": {"electrons_per_atom": 8.1, "centre_eV": -3.13, "lower_mark_eV": -5.2, "upper_mark_eV": -1.1}, "Ir 5d": {"electrons_per_atom": 7.8, "centre_eV": -3.47, "lower_mark_eV": -5.5, "upper_mark_eV": -1.1}}, "states_at_the_fermi_level_per_eV_per_atom": 0.69, "mean_states_per_eV_per_atom_in_ranges_from_the_fermi_level": {"−1.5 to 0 eV": 1.1, "−0.3 to 0 eV": 0.85, "0 to 0.3 eV": 0.6, "0 to 1.5 eV": 0.62}, "shares_at_the_fermi_level_percent": {"Mo 4d": 56, "Rh 4d": 16, "Ir 5d": 15, "the rest": 12}, "states_at_the_fermi_level_per_eV_per_atom_of_its_element": {"Mo 4d": 0.77, "Rh 4d": 0.45, "Ir 5d": 0.42}}, "structure": {"cell": {"a": 2.748, "b": 4.421, "c": 4.81}, "sites": [["Mo", "1a", 0, 0, 0], ["Mo", "1b", 0, 0.5, 0.3425], ["Rh", "1c", 0.5, 0, 0.4944], ["Ir", "1d", 0.5, 0.5, 0.8442]], "relaxed_in": "r²SCAN", "starting_structure": "a calculated one from the Open Quantum Materials Database"}, "ground_state": {"method": "r²SCAN", "program": "our DFT code", "energy_above_hull_meV_per_atom": 0, "magnetic_order": "none"}, "notes_on_the_results": {"notes": ["Within 1.5 eV of the Fermi level the density of states, per eV and atom and averaged over about 0.1 eV, is highest (1.33) at −1.20 eV. Within 1.5 eV of the Fermi level it is lowest (0.48) at +0.60 eV."]}, "run_times": {"this_property": ["Our DFT code, r²SCAN single point with density of states (4 atoms, 832 k-points, 5,040-point k-mesh for the density of states): 72 s on 4 vCPUs (AMD EPYC)."]}}